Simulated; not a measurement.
{"formula": "Zr2NbAl2", "space_group": "P4/mbm", "property": "magnetic ground state among collinear orders", "method": {"name": "r²SCAN", "program": "dft", "known_error": "On metals with no moment on V to Ni or in an f shell in our tests, it told rightly whether a magnet has a net moment or is an antiferromagnet in 4 of 7, gave moments to 7 of 18 that have no magnetic order, and made weak magnets' moments several times too large. Its competing phases and elements may have used any of our builds. Put on one zero, their energies agreed within 0.13 meV per atom in nine of ten, but about one magnetic run in fifty ended in another state."}, "notes": ["The moments are spins alone, and a site's is that within a sphere whose radius is about 0.4 of its atom's shortest bond.", "r²SCAN can give a metal moments that are too large, or that the real one lacks, and can choose the wrong order."], "caution": "Some of these results are doubtful; see the notes after them.", "structure": {"cell": {"a": 7.266, "c": 3.711}, "sites": [["Zr", "4g", 0.1763, 0.6763, 0], ["Nb", "2b", 0, 0, 0.5], ["Al", "4h", 0.3752, 0.8752, 0.5]], "relaxed_in": "r²SCAN", "starting_structure": "a calculated one from the Alexandria database"}, "values": {"magnetic_order": "antiferromagnetic", "kind_of_order_is_decided_in_this_method": true, "net_moment_μB_per_formula_unit": 0.0, "site_moments_μB": {"Nb": [0.69, -0.69]}, "list_of_orders": [{"order": "the ground state's order (spins opposed in all of the Nb–Nb pairs at 3.73 Å and none at 5.12 Å)", "energy_meV_per_magnetic_atom": -14.4}, {"order": "spins opposed in half of the Nb–Nb pairs at 3.73 Å and none at 5.12 Å (0.4 μB on Nb)", "energy_meV_per_magnetic_atom": -2.0}, {"order": "spins opposed in all of the Nb–Nb pairs at 3.73 Å and all at 5.12 Å (0.3 μB on Nb)", "energy_meV_per_magnetic_atom": -1.9}, {"order": "no moments", "energy_meV_per_magnetic_atom": 0}]}, "ground_state": {"method": "r²SCAN", "program": "dft", "energy_above_hull_meV_per_atom": 113}, "notes_on_the_results": {"notes": ["By their coarse meshes of k-points, the list's energies can be several meV off.", "Spins are opposed in all of the Nb–Nb pairs at 3.71 Å and in none at 5.14 Å. The spins form alternating (001) layers, 3.7 Å apart.", "This is the lowest state found from 11 collinear starts. The list's distances and energies, per Nb, are from rougher runs with fewer k-points, on the structure relaxed from parallel spins. With the two compared states relaxed and with the full k-points, this state lies 14.4 meV per Nb below the state without moments."]}}